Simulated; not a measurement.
{"material": "amorphous Zr₀.₇Er₀.₃O₁.₈₅ on Si", "family": "amorphous insulators on silicon, germanium and other cubic channels", "design": {"channel": "Si", "host": "Zr", "guest": "Er", "share": 0.3, "nitrogen": 0}, "what": "one cell of amorphous Zr₀.₇Er₀.₃O₁.₈₅", "formula": "Er10Zr24O63", "method": "Quenched from the melt with the learned potential PET-MAD, which also gave the vibrations, and relaxed with its cell in r²SCAN (our DFT code). The gap with vibrations is from one snapshot, so its difference from the gap at rest is noisy. A gap is at Γ. It passes over one filled level for every 20 anions, and up to as many empty ones that are spread over fewer than ten atoms. The optical permittivity is from r²SCAN in VASP.", "check_against_measurements": {"summary": "This method failed its check, against internal photoemission from one group on 12 channels and photoemission from seven groups on silicon. Between channels, a change in the insulator's conduction edge over the channel's valence edge was 0.68 eV off (root mean square), where 0.5 was allowed and predicting no change gives 0.70. A change of insulator was 0.69 eV off for electrons, against 0.64, and 0.87 for holes, against 0.92. Without silica, both were about twice as far off as predicting no change. Against internal photoemission, the conduction edges of insulators other than silica lay 0.5 eV too low on silicon, on average, and 0.5 eV too high on germanium. Barriers for holes were 0.7 eV too high on average, and Al₂O₃'s and HfO₂'s on silicon 0.9 to 2.3 eV too high. Nine of the alloy channels weren't compared, SiGe among them. The channel's gap, which the barrier for electrons subtracts, is unchecked, as are the density, the permittivity and the bonds.", "properties": {}}, "known_limit": "Where our DFT code holds a lanthanide's 4f shell in the core, it uses pslibrary's PAW files with an added f projector. That projector was set by agreement with VASP, so a repeat in VASP isn't wholly independent.", "caveats": ["The learned potential treated Er as Y. DFT has Er with its 4f shell in the core, so the edges leave out any 4f levels.", "By our own rule, a cell is partly crystallised if its cations' strongest Bragg peak is over half a perfect crystal's. Glassy ones have 0.15 to 0.4 of it, and some lie between.", "The hybrid's gaps of these glasses can miss those of real films by about 2 eV either way. Silica's is 9.9 eV against a measured 8.9 (Afanas'ev and Stesmans, 2000)."], "quench_ps": 13.8, "partly_crystallised": false, "density_g_cm3": 6.204, "optical_permittivity_zz": 4.274, "gap_ev": {"r2scan": 4.329, "hse06": 5.41, "dielectric_dependent_pbe0": 6.026, "dielectric_dependent_pbe0_with_vibrations": 5.952}, "cations": {"Er": {"anions_around": 6.7, "median_bond_angstrom": 2.284}, "Zr": {"anions_around": 6.375, "median_bond_angstrom": 2.132}}, "largest_force_left_ev_angstrom": 0.051, "structure_from_learned_potential": {"lattice_angstrom": [[10.946, 0.0, 0.0], [0.0, 10.946, 0.0], [0.0, 0.0, 10.946]], "sites_fractional": [["O", 0.6556, 0.4257, 0.5086], ["Er", 0.07, 0.8445, 0.0134], ["O", 0.5445, 0.4958, 0.9839], ["O", 0.4549, 0.1571, 0.4147], ["Zr", 0.7208, 0.5501, 0.6446], ["O", 0.9515, 0.3499, 0.4203], ["O", 0.7341, 0.0509, 0.1886], ["Zr", 0.2057, 0.6461, 0.2665], ["O", 0.4349, 0.8848, 0.6663], ["O", 0.543, 0.6309, 0.2071], ["O", 0.3068, 0.2828, 0.9984], ["O", 0.9065, 0.9362, 0.9168], ["O", 0.7115, 0.7286, 0.695], ["O", 0.6774, 0.022, 0.903], ["Er", 0.2698, 0.063, 0.3359], ["Zr", 0.4229, 0.1857, 0.8731], ["O", 0.7236, 0.7782, 0.9216], ["O", 0.3074, 0.6137, 0.7035], ["Zr", 0.3626, 0.9146, 0.0587], ["O", 0.3746, 0.9187, 0.438], ["O", 0.3931, 0.4283, 0.4807], ["O", 0.0817, 0.4977, 0.7884], ["Zr", 0.7297, 0.8222, 0.5186], ["Zr", 0.8629, 0.8022, 0.7958], ["Zr", 0.7867, 0.2876, 0.5027], ["O", 0.3574, 0.6663, 0.3699], ["O", 0.061, 0.6982, 0.1489], ["O", 0.0633, 0.7185, 0.3873], ["O", 0.595, 0.2509, 0.8005], ["O", 0.5712, 0.7091, 0.4782], ["O", 0.5364, 0.2551, 0.0372], ["O", 0.8745, 0.4433, 0.6112], ["Zr", 0.2007, 0.3585, 0.8363], ["Er", 0.4936, 0.8197, 0.2965], ["O", 0.0093, 0.6682, 0.6198], ["O", 0.7761, 0.4086, 0.0939], ["Zr", 0.9009, 0.0436, 0.2907], ["O", 0.4249, 0.0168, 0.1978], ["O", 0.2924, 0.5068, 0.9427], ["Zr", 0.9116, 0.7297, 0.254], ["Zr", 0.2728, 0.3644, 0.3584], ["O", 0.8721, 0.2152, 0.6667], ["O", 0.6478, 0.1827, 0.5764], ["O", 0.8667, 0.8649, 0.3864], ["O", 0.9933, 0.7119, 0.8739], ["Zr", 0.6113, 0.6757, 0.0481], ["Zr", 0.427, 0.5553, 0.8281], ["O", 0.762, 0.7455, 0.1478], ["O", 0.3074, 0.7767, 0.1646], ["O", 0.816, 0.2407, 0.8888], ["Zr", 0.6833, 0.3542, 0.9488], ["Er", 0.2601, 0.9775, 0.7391], ["Zr", 0.0495, 0.1811, 0.5498], ["O", 0.6232, 0.9377, 0.414], ["O", 0.2027, 0.2218, 0.4602], ["Zr", 0.8785, 0.358, 0.2349], ["O", 0.7349, 0.2807, 0.3159], ["Er", 0.563, 0.1757, 0.238], ["Zr", 0.7619, 0.9272, 0.0498], ["O", 0.4677, 0.3672, 0.2544], ["Er", 0.1375, 0.1855, 0.0646], ["O", 0.19, 0.8105, 0.6163], ["Zr", 0.1362, 0.6728, 0.7546], ["Er", 0.369, 0.7359, 0.5541], ["O", 0.2465, 0.2314, 0.226], ["Zr", 0.3991, 0.412, 0.0867], ["Er", 0.4913, 0.3175, 0.611], ["O", 0.7736, 0.4722, 0.8199], ["Er", 0.5337, 0.5268, 0.3765], ["Zr", 0.5077, 0.025, 0.5397], ["Zr", 0.04, 0.8649, 0.5175], ["O", 0.2651, 0.4858, 0.1972], ["O", 0.8855, 0.1238, 0.4547], ["O", 0.9097, 0.5408, 0.2867], ["O", 0.9696, 0.1976, 0.1947], ["Zr", 0.9322, 0.3591, 0.7883], ["O", 0.5572, 0.854, 0.0863], ["O", 0.481, 0.7133, 0.9073], ["Zr", 0.7253, 0.1274, 0.7527], ["O", 0.9307, 0.9106, 0.1551], ["O", 0.8087, 0.6447, 0.4844], ["O", 0.5513, 0.5082, 0.7003], ["O", 0.2112, 0.8273, 0.8696], ["Er", 0.5655, 0.8734, 0.8165], ["O", 0.0775, 0.9924, 0.3738], ["O", 0.1953, 0.9959, 0.0826], ["O", 0.1505, 0.5, 0.4028], ["O", 0.3803, 0.3557, 0.7777], ["O", 0.0991, 0.0247, 0.62], ["O", 0.0486, 0.3151, 0.9378], ["O", 0.4209, 0.1265, 0.6803], ["Zr", 0.9781, 0.5425, 0.4744], ["O", 0.4183, 0.9986, 0.9002], ["O", 0.2335, 0.1545, 0.8417], ["O", 0.0896, 0.2961, 0.6865], ["O", 0.8905, 0.8825, 0.6279], ["O", 0.6642, 0.9657, 0.6588]]}, "structure_after_r2scan": {"lattice_angstrom": [[10.971, -0.112, -0.148], [-0.112, 10.847, 0.034], [-0.148, 0.034, 10.957]], "sites_fractional": [["O", 0.6519, 0.4167, 0.5105], ["Er", 0.0576, 0.8556, 0.9983], ["O", 0.5474, 0.4971, 0.9844], ["O", 0.4595, 0.156, 0.4231], ["Zr", 0.7218, 0.5435, 0.6459], ["O", 0.9505, 0.3483, 0.4232], ["O", 0.7328, 0.0525, 0.1957], ["Zr", 0.2056, 0.645, 0.2586], ["O", 0.4401, 0.8798, 0.6667], ["O", 0.541, 0.6316, 0.2108], ["O", 0.3054, 0.2728, 0.0009], ["O", 0.8931, 0.9581, 0.9117], ["O", 0.7142, 0.7222, 0.6868], ["O", 0.66, 0.0354, 0.9175], ["Er", 0.2762, 0.0665, 0.3508], ["Zr", 0.4246, 0.1847, 0.8724], ["O", 0.7134, 0.7887, 0.9198], ["O", 0.3028, 0.6142, 0.7051], ["Zr", 0.357, 0.9224, 0.0663], ["O", 0.3787, 0.9145, 0.4402], ["O", 0.395, 0.4285, 0.4828], ["O", 0.0785, 0.5016, 0.8057], ["Zr", 0.7354, 0.8096, 0.5103], ["Zr", 0.844, 0.8257, 0.7881], ["Zr", 0.7866, 0.2822, 0.5069], ["O", 0.3552, 0.6643, 0.3698], ["O", 0.0639, 0.7077, 0.134], ["O", 0.0674, 0.7204, 0.3751], ["O", 0.5957, 0.2555, 0.8016], ["O", 0.5675, 0.7053, 0.4749], ["O", 0.5361, 0.2569, 0.0411], ["O", 0.8747, 0.4401, 0.6114], ["Zr", 0.2027, 0.3528, 0.8373], ["Er", 0.488, 0.817, 0.3001], ["O", 0.0251, 0.6592, 0.6034], ["O", 0.7759, 0.4101, 0.0969], ["Zr", 0.903, 0.0417, 0.2923], ["O", 0.4209, 0.0219, 0.2072], ["O", 0.2998, 0.4996, 0.9426], ["Zr", 0.9183, 0.732, 0.2409], ["Zr", 0.272, 0.3668, 0.359], ["O", 0.8755, 0.2111, 0.673], ["O", 0.6503, 0.1761, 0.5848], ["O", 0.8689, 0.8601, 0.3768], ["O", 0.9787, 0.731, 0.8525], ["Zr", 0.6053, 0.6802, 0.0513], ["Zr", 0.4284, 0.5522, 0.8239], ["O", 0.762, 0.7461, 0.1425], ["O", 0.3125, 0.7783, 0.1676], ["O", 0.8172, 0.2452, 0.8956], ["Zr", 0.6834, 0.3579, 0.9497], ["Er", 0.2644, 0.9748, 0.7356], ["Zr", 0.0518, 0.1832, 0.5539], ["O", 0.6265, 0.9343, 0.4202], ["O", 0.2057, 0.2226, 0.4654], ["Zr", 0.8768, 0.3561, 0.2376], ["O", 0.7328, 0.2787, 0.3199], ["Er", 0.5614, 0.1788, 0.2431], ["Zr", 0.7539, 0.9354, 0.0522], ["O", 0.4697, 0.3651, 0.2578], ["Er", 0.1344, 0.1854, 0.0756], ["O", 0.1974, 0.8137, 0.6111], ["Zr", 0.1316, 0.6747, 0.7546], ["Er", 0.3683, 0.7323, 0.5542], ["O", 0.2471, 0.2267, 0.2324], ["Zr", 0.402, 0.4084, 0.0864], ["Er", 0.4926, 0.3122, 0.6117], ["O", 0.7766, 0.4722, 0.8202], ["Er", 0.5334, 0.5254, 0.3798], ["Zr", 0.5167, 0.0194, 0.545], ["Zr", 0.0463, 0.8615, 0.5114], ["O", 0.2681, 0.484, 0.1933], ["O", 0.8885, 0.1211, 0.4566], ["O", 0.9133, 0.5418, 0.2795], ["O", 0.9713, 0.1999, 0.1981], ["Zr", 0.9343, 0.3618, 0.7914], ["O", 0.5528, 0.8587, 0.0907], ["O", 0.4781, 0.7128, 0.9052], ["Zr", 0.7275, 0.1293, 0.7651], ["O", 0.9303, 0.9173, 0.1476], ["O", 0.8049, 0.6352, 0.4784], ["O", 0.5505, 0.5059, 0.6982], ["O", 0.2017, 0.8287, 0.8642], ["Er", 0.5547, 0.8804, 0.8275], ["O", 0.0829, 0.9929, 0.3718], ["O", 0.1882, 0.9972, 0.0711], ["O", 0.1482, 0.4978, 0.3927], ["O", 0.3822, 0.3535, 0.7758], ["O", 0.1013, 0.0242, 0.6201], ["O", 0.0539, 0.3022, 0.9356], ["O", 0.4296, 0.1192, 0.6829], ["Zr", 0.9783, 0.5396, 0.4678], ["O", 0.4086, 0.9949, 0.9016], ["O", 0.2399, 0.1555, 0.8243], ["O", 0.0904, 0.3076, 0.6843], ["O", 0.8956, 0.8716, 0.6147], ["O", 0.6795, 0.9586, 0.6837]]}, "run_times": ["r²SCAN and HSE06 on the channel's crystal in our DFT code (8 atoms): 26 s on 16 vCPUs (Intel Xeon).", "melt, quench and vibrations of the glass with PET-MAD, 6 runs (97 atoms): 1,962 to 2,021 s each on 4 vCPUs (AMD EPYC).", "r²SCAN relaxation of the glass in our DFT code, 6 runs (97 atoms): 93 to 653 s each on 16 vCPUs (AMD EPYC, Intel Xeon).", "levels of the glass in our DFT code, once with HSE06 and twice with dielectric-dependent PBE0, 6 runs (97 atoms): 244 to 417 s each on 16 vCPUs (AMD EPYC, Intel Xeon).", "melt and quench of the insulator on the channel with PET-MAD, 10 runs (218 atoms): 455 to 1,350 s each on 16 vCPUs (AMD EPYC, Intel Xeon).", "r²SCAN relaxation of the stack in our DFT code, 10 runs (218 atoms): 136 to 282 s each on 16 vCPUs (AMD EPYC, Intel Xeon)."]}